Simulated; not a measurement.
{"formula": "Co2P5O15", "space_group": "P2/c", "property": "relaxed structure and formation energy", "method": {"name": "r²SCAN+U (U = 2.3 eV on Co)", "program": "dft", "known_error": "On oxides and halides with a U in our tests, it missed measured formation enthalpies by 0.03 eV per atom and volumes by 1% on average. Its competing phases and elements may have used any of our builds. Put on one zero, their energies agreed within 0.13 meV per atom in nine of ten, but about one magnetic run in fifty ended in another state."}, "notes": ["The hull is built from a list of measured and predicted phases of these elements, in the same method. Most of those were relaxed by a learned potential and then loosely by DFT, which in a few left the potential's cell as it was.", "The energies of the metals with a U, and of O₂, F₂ and Cl₂, each have a shift that is fitted to measured formation enthalpies.", "The states at the Fermi level are averaged over about 0.1 eV.", "A label such as P1 counts that element's sites, in the structure's order.", "The formation energy is relative to Co's fitted energy, black P (measured enthalpies usually start from red P or else from white P, which lies higher) and O₂'s fitted energy.", "Our list of phases has no other structure of this formula, so none was compared.", "The relaxed crystal is itself among the listed phases, one from the Materials Project.", "r²SCAN+U can choose the wrong magnetic order, or give one to a crystal that really has none."], "caution": "Some of these results are doubtful; see the notes after them.", "values": {"formation_energy_eV_per_atom": -2.156, "energy_above_hull_meV_per_atom": 29, "band_gap_eV": 0.0, "states_at_fermi_level_per_eV_per_atom": 0.22, "unenhanced_sommerfeld_coefficient_mJ_per_K2_per_mol_of_atoms": 0.52, "density_g_per_cm3": 3.2, "volume_Å3_per_atom": 12.08, "magnetic_order": "antiferromagnetic", "kind_of_order_is_decided_in_this_method": false, "net_moment_μB_per_formula_unit": 0.0, "dimensions_of_bonding": 3, "is_polar": false, "nearest_neighbours_Å": {"P–O": 1.47, "Co–O": 1.94}, "neighbours": {"Co": "6 O at 1.94 to 2.26 Å [CoO₆ octahedron, uneven bonds, angles 72 to 102°]", "P1, P2 and P3": "4 O at 1.47 to 1.61 Å", "O1, O5 and O7": "2 P at 1.58 to 1.61 Å (130 to 140° apart)", "O2, O3, O6 and O8": "1 P at 1.47 to 1.49 Å and 1 Co at 1.94 to 2.02 Å (P–O–Co 127 to 165°)", "O4": "1 P at 1.51 Å and 2 Co at 2.14 and 2.26 Å"}, "shortest_distances_of_other_pairs_Å": {"Co–Co": 3.56}, "lowest_mixture_of_other_formulas": [{"formula": "CoP3O9", "space_group": "Pbcm", "share_of_atoms": 0.591, "formation_energy_eV_per_atom": -2.154, "structure_is_from": "the Materials Project"}, {"formula": "CoP2O6", "space_group": "C2/c", "share_of_atoms": 0.409, "formation_energy_eV_per_atom": -2.231, "structure_is_from": "the Materials Project"}], "energy_above_that_mixture_meV_per_atom": 29}, "structure": {"cell": {"a": 5.236, "b": 7.953, "c": 13.302, "beta": 106.39}, "sites": [["Co", "4g", 0.0764, 0.21, 0.4727], ["P", "2e", 0, 0.4267, 0.25], ["P", "4g", 0.3554, 0.3242, 0.8916], ["P", "4g", 0.5097, 0.018, 0.3593], ["O", "2f", 0.5, 0.099, 0.25], ["O", "4g", 0.0669, 0.3351, 0.1633], ["O", "4g", 0.1607, 0.3022, 0.9531], ["O", "4g", 0.2001, 0.0099, 0.5838], ["O", "4g", 0.2468, 0.4489, 0.7965], ["O", "4g", 0.3556, 0.125, 0.4115], ["O", "4g", 0.3586, 0.1546, 0.8253], ["O", "4g", 0.3636, 0.3679, 0.5531]], "relaxed_in": "r²SCAN+U (U = 2.3 eV on Co)", "before_relaxation": {"source": "a calculated one from the Materials Project", "space_group": "P2/c", "cell": {"a": 5.284, "b": 8.262, "c": 13.504, "beta": 108}, "sites": [["Co", "4g", 0.0802, 0.2075, 0.4678], ["P", "2e", 0, 0.4248, 0.25], ["P", "4g", 0.3388, 0.3252, 0.8965], ["P", "4g", 0.4898, 0.0032, 0.3575], ["O", "2f", 0.5, 0.074, 0.25], ["O", "4g", 0.0802, 0.3362, 0.1672], ["O", "4g", 0.1335, 0.2987, 0.9508], ["O", "4g", 0.2221, 0.018, 0.5754], ["O", "4g", 0.2446, 0.4542, 0.8044], ["O", "4g", 0.3159, 0.1126, 0.3952], ["O", "4g", 0.3438, 0.1671, 0.8247], ["O", "4g", 0.3791, 0.3619, 0.5396]]}}, "notes_on_the_results": {"notes": ["DFT reaches this structure both by itself and after a learned potential has taken the relaxation's first steps. No distortion of lower symmetry was looked for, except any that an order of spins or orbitals brings, so the crystal may be unstable against one.", "Through its 6 O, Co shares an edge with 1 Co, and corners with 6 P. Through their 4 O, P1 and P2 each share corners with 2 Co and 2 P (P–O–P 130 to 140°). Through its 4 O, P3 shares corners with 3 Co and 2 P (P–O–P 130 to 132°).", "The magnetic order is undecided, since the lowest states are too close to rank with confidence.", "Occupations of the d shells' natural orbitals, out of 1 for each spin, with U = 2.3 eV on Co: Co, majority 1.00 × 3, 0.99 × 2 and minority 1.00, 0.65, 0.15, 0.12, 0.07.", "The electrons with a U may settle in several states, and this is the lowest that a search found in this cell.", "Its Fermi level lies about 0.2 eV above a gap of about 0.5 eV, with 2 electrons between them for every 44 atoms, and about 0.2 eV below a gap of about 2.3 eV, with 2 holes between them for every 44 atoms. A functional without exact exchange, or a high symmetry, can spread out a carrier that the real crystal traps.", "The crystal comes out as a metal with its U, which suits insulators: a U favours moments, and an order of charges or orbitals that would open a gap can be missed."]}, "run_times": {"relaxation_and_ground_state": ["The learned potential PET-OMat, first guess at the structure, which DFT may not use (44 atoms): 9 s on 4 vCPUs (Intel Xeon).", "r²SCAN+U single point, 6 runs (44 atoms, spin-polarised): from 38 s to 4.8 min (both of those: 24 k-points) on 4 vCPUs, summing to 11 min.", "r²SCAN+U single point, 24 runs: from 16 s (44 atoms, 60 k-points, light settings) to 5.2 min (44 atoms, 168 k-points, spin-polarised) on 16 vCPUs, summing to 28 min.", "r²SCAN+U single point (44 atoms, 12 k-points, spin-polarised, light settings): 3 s on one H100 GPU.", "r²SCAN+U search for the lowest filling of the orbitals (44 atoms, 6 k-points, spin-polarised, light settings): 8.0 min on 16 vCPUs (AMD EPYC).", "r²SCAN+U search for the lowest filling of the orbitals, 2 runs (44 atoms, 6 k-points, spin-polarised, light settings): 3.0 to 36 min each on 4 vCPUs (Intel Xeon).", "r²SCAN+U relaxation, 2 runs (44 atoms, spin-polarised, 7 steps): 30 s (30 k-points) and 91 s (72 k-points) on 16 vCPUs (Intel Xeon 6975P-C).", "r²SCAN+U single point with band energies (44 atoms, 168 k-points, bands at 148 k-points, spin-polarised): 3.6 min on 16 vCPUs (AMD EPYC).", "Together these used 14 vCPU-hours and 3 s of an H100."]}}